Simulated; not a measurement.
{"formula": "NaYTeSe", "space_group": "R3m", "property": "spin–orbit splittings at the band edges", "method": {"name": "r²SCAN with spin–orbit coupling", "program": "dft", "known_error": "In our tests on 11 semiconductors with no atom heavier than tellurium, r²SCAN's split-off energies were typically 5% under the measured ones (in Carrier and Wei, arXiv:cond-mat/0403409), while its gaps are usually too narrow, and its spin splittings have had only one test against measurement (Sakano et al., arXiv:1205.3005)."}, "notes": ["The bands, and so the gap, were made self-consistent with spin–orbit coupling, with no atom moved.", "Coordinates of k are in the reciprocal axes of the conventional cell.", "The remaining notes are on the crystal's structure and ground state.", "The gap in r²SCAN+rVV10 is typically 20 to 30% too narrow, by our tests.", "With spin–orbit coupling a gap in r²SCAN+rVV10 is usually too narrow, so it needn't be nearer the real one than the gap without."], "caution": "Some of these results are doubtful; see the notes after them.", "values": {"r²SCAN_gap_without_the_coupling_eV": 1.61, "r²SCAN_gap_with_the_coupling_eV": 1.37, "valence_top_at": "Γ", "conduction_bottom_at": "zone-boundary point k = (0, 0.5, 1)", "valence_spin_splitting_meV": 0, "valence_spin_splitting_coefficient_α_eV_Å": "under 0.05", "conduction_spin_splitting_meV": 0, "conduction_spin_splitting_coefficient_α_eV_Å": "under 0.05"}, "structure": {"cell": {"a": 4.251, "c": 21.505}, "sites": [["Na", "3a", 0, 0, 0], ["Y", "3a", 0, 0, 0.4884], ["Te", "3a", 0, 0, 0.2401], ["Se", "3a", 0, 0, 0.7508]], "relaxed_in": "r²SCAN+rVV10", "starting_structure": "a calculated one from the Alexandria database"}, "ground_state": {"method": "r²SCAN+rVV10", "program": "dft", "energy_above_hull_meV_per_atom": 16, "magnetic_order": "none"}, "notes_on_the_results": {"notes": ["Without the coupling, the valence edge at Γ has three levels within 491 meV. With it, the second pair of levels there lies 290 meV lower than the first, and the third 978 meV lower. The closest fit to one threefold level has a split-off energy of 711 meV. That doesn't count as a value, since levels so far apart may be unrelated, and fit by chance.", "Without the coupling, the conduction edge isn't a threefold level that lies clear of the other bands, so it gets no split-off energy.", "Spins at the valence edge: the band's two branches lie within 1 meV of each other. Near Γ they have no splitting that is linear in k, or one with a coefficient under 0.05 eV Å.", "Spins at the conduction edge: the band's two branches lie within 1 meV of each other. Near the zone-boundary point k = (0, 0.5, 1) they have no splitting that is linear in k, or one with a coefficient under 0.05 eV Å. The fit gives about 0.047, which is too small to be resolved here."]}, "run_times": {"this_property": ["r²SCAN single point, 2 runs (4 atoms): 4 s (108 k-points) and 7 s (392 k-points) on 4 vCPUs (Intel Xeon).", "r²SCAN single point with band energies, 2 runs (4 atoms, 108 k-points): 5 s (bands at 8 k-points) and 10 s (bands at 68 k-points) on 4 vCPUs (Intel Xeon).", "r²SCAN+SOC single point with band energies (4 atoms, 108 k-points, with a search for the band edges over many further k-points): 10 s on 16 vCPUs (Intel Xeon).", "Together these used 4.4 vCPU-minutes."]}}